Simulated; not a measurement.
{"formula": "Tl2USb2S6", "space_group": "P-1", "property": "orbital make-up of the electronic states", "method": {"name": "r²SCAN+rVV10, with Löwdin's projections of the states", "program": "our DFT code", "known_error": "In our tests on 61 crystals, our DFT code and VASP agreed within 0.05 eV on a centre and 1 point on a share nine times in ten, but another choice of orbitals often changes a share by 10 to 60% of itself, and typically moves a centre by 0.1 eV, or by 0.3 for an early metal's d and 0.7 for a metal's p."}, "notes": ["Our DFT code projects the states on free atoms' orbitals, made orthogonal by Löwdin's method, and our own script averages over energy, so counts and shares are approximate.", "A shell's centre is the mean energy of the middle 80% of its filled states, over all its element's atoms, and its marks are the means around their 10% and 90% points. Its count includes its share of the bonds, so a formally empty shell has one too.", "Energies are from the valence-band top, and states are counted down to −12 eV, or −17 for Tl 6s, Tl 6p, U 6d, Sb 5s, Sb 5p and S 3p. A shell may have gaps between its marks, so its centre is a mean and needn't be a level. Weight in a distant band can pull a mark far out, and the centre too.", "In reality the 5f states of U are much changed by spin–orbit coupling and by correlation, which are left out, so their figures are only a rough guide.", "The shares of the highest filled and the lowest empty state are means over any states that are degenerate with them. Those within 0.3 eV can differ, since a flatter band nearby can outweigh that state.", "The rest of the states lies in shells that aren't named, such as most elements' outer s, or in no orbital, as between the atoms. Most metals' empty p shells aren't projected on, so their neighbours' counts and shares take in part of that weight.", "The d shell of U is wide enough to take in part of the neighbours' states, so its weight in the filled states can be too high.", "These states are calculated without spin–orbit coupling, which would split Sb 5p and Tl 6p.", "The remaining notes are on the crystal's structure and ground state.", "A partly filled 5f shell has several states in r²SCAN, and a calculation can end in one that is up to 0.1 eV per atom above the lowest, with another gap and another ranking of the magnetic orders. An order of the 5f electrons can distort a crystal far more here than it really does: in our tests it strained a cubic one by 3.5%.", "The ground state's moments on uranium are the spins alone, without the orbital moments that spin–orbit coupling brings. The real moments on uranium, and their order, may be quite different, or they may vanish.", "r²SCAN puts the filled 5f levels of uranium too high and the empty ones too low, so the real gap may be much wider than r²SCAN's.", "With spin–orbit coupling a gap in r²SCAN+rVV10 is usually too narrow, so it needn't be nearer the real one than the gap without.", "r²SCAN+rVV10 can choose the wrong magnetic order, or give one to a crystal that really has none."], "caution": "The crystal's structure or ground state is in some doubt; see the notes after the results.", "structure": {"cell": {"a": 7.087, "b": 7.124, "c": 7.577, "alpha": 77.16, "beta": 69.44, "gamma": 60.75}, "sites": [["Tl", "2i", 0.2169, 0.6464, 0.4976], ["U", "1a", 0, 0, 0], ["Sb", "2i", 0.3271, 0.3338, 0.0214], ["S", "2i", 0.0061, 0.3651, 0.7875], ["S", "2i", 0.2126, 0.0464, 0.2116], ["S", "2i", 0.4119, 0.7327, 0.7937]], "relaxed_in": "r²SCAN+rVV10", "starting_structure": "a calculated one from the Alexandria database"}, "values": {"filled_shells": {"Tl 6s": {"electrons_per_atom": 1.9, "centre_eV": -4.68, "lower_mark_eV": -6.3, "upper_mark_eV": -1.3}, "Tl 6p": {"electrons_per_atom": 0.9, "centre_eV": null, "lower_mark_eV": null, "upper_mark_eV": -1.8}, "U 6d": {"electrons_per_atom": 2.3, "centre_eV": null, "lower_mark_eV": null, "upper_mark_eV": -1.5}, "U 5f": {"electrons_per_atom": 2.9, "centre_eV": -0.63, "lower_mark_eV": -2.5, "upper_mark_eV": 0.0}, "Sb 5s": {"electrons_per_atom": 1.8, "centre_eV": -8.53, "lower_mark_eV": -13.8, "upper_mark_eV": -1.4}, "Sb 5p": {"electrons_per_atom": 2.3, "centre_eV": null, "lower_mark_eV": null, "upper_mark_eV": -2.1}, "S 3p": {"electrons_per_atom": 4.5, "centre_eV": -2.84, "lower_mark_eV": -5.4, "upper_mark_eV": -1.4}}, "shares_within_0.3_eV_of_the_valence_band_top_percent": {"U 5f": 87, "S 3p": 8, "Sb 5p": 3, "Tl 6p": 1, "the rest": 1}, "shares_within_0.3_eV_of_the_conduction_band_bottom_percent": {"U 5f": 82, "S 3p": 10, "Sb 5p": 3, "Tl 6p": 2, "the rest": 2}, "shares_of_the_highest_filled_state_percent": {"U 5f": 82, "S 3p": 11, "Sb 5p": 3, "Tl 6s": 1, "Tl 6p": 1, "the rest": 1}, "shares_of_the_lowest_empty_state_percent": {"U 5f": 87, "S 3p": 6, "Sb 5p": 3, "Tl 6p": 2, "the rest": 1}}, "ground_state": {"method": "r²SCAN+rVV10", "program": "our DFT code", "energy_above_hull_meV_per_atom": 44, "magnetic_order": "antiferromagnetic", "kind_of_order_is_decided_in_this_method": false}, "notes_on_the_results": {"notes": ["Part of Tl 6p lies far down, among the s bands, which pull its lower mark down to −13.2 eV, and can pull its centre too, which comes out at −4.95 eV, so neither is given as a value.", "Part of U 6d lies far down, among the s bands, which pull its lower mark down to −13.2 eV, and can pull its centre too, which comes out at −5.03 eV, so neither is given as a value.", "Part of Sb 5p lies far down, among the s bands, which pull its lower mark down to −12.1 eV, and can pull its centre too, which comes out at −4.78 eV, so neither is given as a value.", "The remaining notes are on the crystal's structure and ground state.", "The crystal's relaxation began in space group C2/m with 11 atoms in the primitive cell, and didn't keep that symmetry.", "The magnetic order is undecided, since the lowest states are too close to rank with confidence.", "The gap depends on the order: in r²SCAN+rVV10 and on the same k-points, another state, with a net moment of 2.0 μB per formula unit, has a gap that is 0.11 eV narrower."]}, "run_times": {"this_property": ["Our DFT code, r²SCAN+rVV10 single point with density of states (22 atoms, 60 k-points, 320-point k-mesh for the density of states, spin-polarised): 14 min on 16 vCPUs (Intel Xeon)."]}}